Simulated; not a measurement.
{"formula": "Ti3AlN", "space_group": "C2/m", "property": "Bader charges", "method": {"name": "r²SCAN, with Bader's analysis of the density", "program": "our DFT code", "known_error": "In our tests on over 100 crystals, our DFT code's and VASP's mean charges of an element differed by 0.01 e in the median, and by about 0.3 e at most, in perchlorates, where our DFT code's match a calculation with all the electrons."}, "notes": ["Sites are numbered by element in the order of the structure's list, and are given only where an element's atoms differ by 0.05 e or more.", "A Bader charge is not an oxidation state: in a salt it's usually smaller, and in an alloy it also counts how the atoms share the space.", "Our own script averages the atoms' charges, and gives any maximum of the density on a bond between two like atoms of a non-metal or metalloid to those atoms.", "Electrons between the atoms, as in an electride, count as an atom's unless the density has a maximum there."], "caution": "The crystal's structure or ground state is in some doubt; see the notes after the results.", "structure": {"cell": {"a": 9.635, "b": 4.16, "c": 7.599, "beta": 113.77}, "sites": [["Ti", "4i", 0.109, 0, 0.1974], ["Ti", "4i", 0.1332, 0, 0.6659], ["Ti", "4i", 0.356, 0, 0.058], ["Al", "4i", 0.3917, 0, 0.5687], ["N", "4i", 0.1232, 0, 0.9319]], "relaxed_in": "r²SCAN", "starting_structure": "a calculated one from the Alexandria database"}, "values": {"mean_charges_e": {"Ti": 1.01, "Al": -1.06, "N": -1.99}, "charges_of_unlike_sites_e": {"Ti1": 1.1, "Ti2": 0.81, "Ti3": 1.13}, "mean_basin_volumes_Å3": {"Ti": 12.3, "Al": 21.3, "N": 11.5}}, "ground_state": {"method": "r²SCAN", "program": "our DFT code", "energy_above_hull_meV_per_atom": 71, "magnetic_order": "none"}, "notes_on_the_results": {"notes": ["The remaining notes are on the crystal's structure and ground state.", "The crystal lies 71 meV per atom above another structure of this formula, one built by analogy with a form of Hf₃AlN, in space group Cmcm.", "Another structure of this formula, one from the Materials Project in space group Pm-3m, lies 16 meV per atom below the crystal."]}, "run_times": {"this_property": ["Our DFT code, r²SCAN single point with Bader charges (10 atoms, 720 k-points): 13 s on 16 vCPUs (AMD EPYC)."]}}